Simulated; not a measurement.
{"material": "perovskite LaScO₃, as a (001) film at 0% biaxial strain", "wanted": "its permittivity, soft modes and gap, as a capacitor's dielectric", "series": ["perovskite LaMO₃, as a (001) film at 0% biaxial strain: M changes", "perovskite LaScO₃, as a (001) film under biaxial strain: the strain changes", "perovskite LaScO₃, as a (hkl) film at 0% biaxial strain: the film's plane changes", "perovskite AScO₃, as a (001) film at 0% biaxial strain: A changes"], "method": "Plane-wave PAW DFT in VASP 6.6.1 (a patched build, r10), at 0 K and without spin, in a neutral periodic cell, La₄Sc₄O₁₂. It has a cutoff of 600 eV, mostly the GW potentials, a correction for Pulay stress, and 16 k-points, moved a quarter of a step off Γ. The learned potential PET-MAD searched for distortions from 34 shaken starts, in 2 orientations, and PBEsol relaxed its lowest 2 minima and went on from the lowest. Each functional relaxed the atoms and the lattice itself, and went on downhill wherever a vibration at Γ was unstable, alone or with a strain, whose stiffness was taken from the learned potential. So only distortions with this cell's period were tried. The film is a bulk cell with no surfaces, which can stretch and shear out of its plane. Its strain is counted from the stress-free cell's lattice in the same functional, made cubic at its own volume, and is positive in tension. Force constants are by central differences: along all 57 directions in PBEsol, and along the soft and polar ones (9 in r²SCAN+rVV10 and 9 in the LDA) in the others, with PBEsol's between the rest. Optical permittivities and Born charges are by perturbation theory, which VASP doesn't have for meta-GGAs. So each permittivity that is labelled r²SCAN+rVV10 has that functional's structure and forces, but PBEsol's optical part and Born charges on that structure. For fields of 1 MV/cm, the atoms are relaxed at fixed strain under the field's forces on their zero-field Born charges, with the symmetry that the field leaves. Gaps are on a finer mesh through Γ. A hybrid's is for the r²SCAN+rVV10 structure, as PBEsol's gap there plus the hybrid's change from it on a coarse mesh. The dielectric-dependent hybrid is PBE0 with its share of exact exchange set to 1 over PBEsol's mean optical permittivity there.", "definitions": "Permittivities are relative and at fixed strain, for one domain with classical ions at 0 K, and have no part from moving walls, hopping defects or carriers. a, b and c are the conventional axes of the ideal perovskite structure, as this cell deforms them. Where it shears them, values along a, b and c are along the three perpendicular directions that lie nearest to them. A mean is a third of the trace. A numerical range is for every force constant being 0.1 eV/Å² stiffer or softer, and a permittivity is given as over a value where a direction that carries a dipole is too flat to resolve. The permittivity between two fields is the change in electric displacement over the change in field, each applied to the relaxed cell. An axis's soft mode is the lowest transverse vibration that gives at least a tenth of the ions' permittivity along it, or else the one that gives most. Where several give about a tenth, a slight change in the forces can change which that is. Even with no strain, a film's plane can split equal vibrations, and so their share. Vibrations within 5 per cm of each other count as one. A negative frequency is an imaginary one. A polar distortion is one that allows a polarisation which the ions on their ideal sites wouldn't, and may be only a dopant's off-centring. Shifts are from the nearest ideal sites, less the anions' mean shift. Their polarisation has no part from the electrons, and includes that of the atoms that move around a dopant or vacancy, which isn't ferroelectricity. Space groups hold within 0.012 Å, and coordinations are Hoppe's effective ones. A cell's framework is the bonds of the cations on Sc's sites, up to 1.3 times each one's mean length. The cell counts as its phase while it keeps most of the ideal framework's bonds, gains few others, and keeps roughly its shape, so it may be tilted, distorted, or rebuilt around a dopant.", "known_errors": ["Against measurements, where the first method is judged by marks that were set beforehand. In these checks alone, a cell with any polar distortion counts as having a 1/ε of 0, since none of the measured crystals is ferroelectric.", "1/ε of zirconates, hafnates, scandates and like perovskites at room temperature, in r²SCAN+rVV10, PBEsol and the LDA: 22 values are off by a mean 10%, 13% and 11%, or with signs −2.5%, −8% and −2.3% (mark 20%). That passes.", "1/ε between undoped oxides or their axes, in r²SCAN+rVV10, PBEsol and the LDA: 20 changes are off by 23%, 24% and 26% of their mean size (mark 50%); the sign is right in 20, 20 and 20 of 20 (mark 80%). That passes. Scored again afterwards, with each polar cell's own permittivity: 20 changes are off by 24%, 26% and 26% of their mean size; the sign is right in 20, 19 and 20 of 20.", "Anatase's soft mode under strain, with no measurement on strained rutile, in r²SCAN+rVV10, PBEsol and the LDA: 3 changes are off by 113%, 121% and 62% of their mean size (mark 50%); the sign is right in 3, 3 and 3 of 3 (mark 100%). That misses.", "The permittivity in a field has no check against measurements for such oxides.", "Undoped oxides' soft modes at room temperature, in r²SCAN+rVV10, PBEsol and the LDA: 11 values are off by a mean 17%, 27% and 15%, or with signs −14%, −27% and −9% (mark 15%). That misses.", "Lattice constants from rutile to RuO₂, IrO₂ and SnO₂, in r²SCAN+rVV10, PBEsol and the LDA: 6 changes are off by 10%, 17% and 16% of their mean size (mark 20%); the sign is right in 6, 6 and 6 of 6 (mark 100%). That passes.", "Undoped oxides' lattice constants at room temperature, in r²SCAN+rVV10, PBEsol and the LDA: 12 values are off by a mean 0.2%, 0.3% and 1.2%, or with signs −0.2%, −0.3% and −1.2% (mark 0.5%). That passes.", "Undoped oxides' optical permittivity, which for the first method is PBEsol's on its structure, in r²SCAN+rVV10, PBEsol and the LDA: 7 values are off by a mean 15%, 16% and 15%, or with signs 15%, 16% and 15% (mark 10%). That misses.", "Undoped oxides' gaps, mostly optical ones, in HSE06, the dielectric-dependent hybrid, r²SCAN+rVV10, PBEsol and the LDA: 18 values are off by a mean 8%, 6%, 29%, 42% and 40%, or with signs −2.6%, 3.0%, −29%, −42% and −40% (mark 10%); 11 changes are off by 38%, 20%, 38%, 48% and 43% of their mean size (mark 50%); the sign is right in 10, 11, 10, 9 and 10 of 11 (mark 80%). That passes.", "A ferroelectric cell's permittivity is that of one frozen domain. So a dopant or strain that makes it more polar can lower it here, and yet raise it at room temperature, by bringing the Curie point nearer. No such permittivity has a check against measurements.", "A finer k-mesh moved a soft mode's force constant by up to 0.1 eV/Å² in rutile, anatase and SrTiO₃, which is about 3% of a permittivity of 100, and 30% of one of 1,000. Equivalent axes can differ by as much. Four cases were repeated whole on finer meshes, which moved their gaps by under 1%.", "In the first 63 repeats in Quantum ESPRESSO, with other potentials, PBEsol's 1/ε differed by a median 3%. Soft crystals differed more: KTaO₃'s permittivity was about 330 here and 2,500 there, and BaO's 109 and 75.", "The learned potential slightly favours polar forms. Of the first 135 cells that were searched again from another seed, two ended lower, by 1 and 4 meV per formula unit. "], "static_permittivity_normal_to_the_film": {"r²SCAN+rVV10": 29.7, "PBEsol": 31.1, "LDA": 29.4}, "static_permittivity_along_a_b_c": {"r²SCAN+rVV10": [29.5, 30.1, 29.7], "PBEsol": [31.1, 32.9, 31.0], "LDA": [29.2, 31.2, 29.4]}, "mean_static_permittivity": {"r²SCAN+rVV10": 29.7, "PBEsol": 31.7, "LDA": 29.9}, "principal_static_permittivities": {"r²SCAN+rVV10": [28.7, 30.1, 30.5], "PBEsol": [29.6, 32.5, 32.9], "LDA": [28.0, 30.6, 31.2]}, "optical_permittivity_along_a_b_c": {"PBEsol on the r²SCAN+rVV10 structure": [5.13, 4.99, 5.13], "PBEsol": [5.13, 4.97, 5.13], "LDA": [5.15, 5.0, 5.15]}, "normal to the film": {"static_permittivity's_numerical_range": {"r²SCAN+rVV10": [29.2, 30.2], "PBEsol": [30.5, 31.7], "LDA": [29.0, 29.9]}, "permittivity_between_fields_of_±1_MV_per_cm": {"r²SCAN+rVV10": 29.5, "PBEsol": 31.2, "LDA": 29.5}, "polarisation_gained_in_each_field_uC_per_cm2": {"r²SCAN+rVV10": [2.53, 2.53], "PBEsol": [2.68, 2.68], "LDA": [2.52, 2.52]}, "energy_stored_in_each_field_J_per_cm3": {"r²SCAN+rVV10": [1.25, 1.25], "PBEsol": [1.34, 1.34], "LDA": [1.26, 1.26]}}, "soft_mode_along_a_b_c_per_cm": {"r²SCAN+rVV10": [161, 142, 161], "PBEsol": [155, 134, 155], "LDA": [161, 141, 161]}, "its_share_of_the_ions'_permittivity": {"r²SCAN+rVV10": [0.29, 0.59, 0.29], "PBEsol": [0.3, 0.6, 0.3], "LDA": [0.29, 0.6, 0.3]}, "the_cell's_lowest_and_highest_optical_vibration_per_cm": {"PBEsol": [90, 660]}, "gap_eV": {"r²SCAN+rVV10": 4.51, "PBEsol": 3.93, "LDA": 3.89, "HSE06": 5.87, "dielectric-dependent hybrid": 6.07}, "dielectric-dependent_hybrid's_share_of_exact_exchange": 0.197, "space_group": {"r²SCAN+rVV10": "Pnma", "PBEsol": "Pnma", "LDA": "Pnma"}, "a_b_c_A": {"r²SCAN+rVV10": [4.041, 4.041, 4.044], "PBEsol": [4.027, 4.027, 4.03], "LDA": [3.993, 3.993, 3.997]}, "angles_deg": {"r²SCAN+rVV10": [90.0, 88.9, 90.0], "PBEsol": [90.0, 88.7, 90.0], "LDA": [90.0, 88.8, 90.0]}, "volume_per_formula_unit_A3": {"r²SCAN+rVV10": 66.04, "PBEsol": 65.34, "LDA": 63.71}, "mean_polar_shift_of_Sc_along_a_b_c_A": {"r²SCAN+rVV10": [0.0, 0.0, 0.0], "PBEsol": [0.0, 0.0, 0.0], "LDA": [0.0, 0.0, 0.0]}, "mean_angle_at_the_anions_that_join_octahedra_deg": {"r²SCAN+rVV10": 148.7, "PBEsol": 148.0, "LDA": 148.4}, "as_a_film": {"normal_along_a_b_c": [-0.01, 0.0, 1.0], "mean_stress_in_the_plane_GPa": {"r²SCAN+rVV10": 0.1, "PBEsol": 0.1, "LDA": 0.2}, "energy_over_the_stress-free_cell_meV_per_formula_unit": {"r²SCAN+rVV10": 0.2, "PBEsol": 0.2, "LDA": 0.3}}, "what_explains_them_in_r²SCAN+rVV10": {"by_element": {"La": {"mean_bond_A": 2.518, "shortest_bond_A": 2.38, "coordination": 6.6, "largest_shift_A": 0.26, "mean_PBEsol_born_charge_along_a_b_c_e": [4.31, 3.97, 4.31]}, "Sc": {"mean_bond_A": 2.099, "shortest_bond_A": 2.09, "coordination": 6.0, "largest_shift_A": 0.0, "mean_PBEsol_born_charge_along_a_b_c_e": [4.07, 4.04, 4.07]}, "O": {"largest_shift_A": 0.58, "mean_PBEsol_born_charge_along_a_b_c_e": [-2.79, -2.67, -2.79]}}, "framework's_bonds": {"ideal": 24, "lost": 0, "new": 0}, "valence_edge": {"over_the_mean_potential_at_the_oxygen_cores_eV": 121.54, "elements'_shares": {"O": 0.95}}, "conduction_edge": {"over_the_mean_potential_at_the_oxygen_cores_eV": 126.05, "elements'_shares": {"Sc": 0.58, "La": 0.38}}}, "changes": {"from": "perovskite LaScO₃, stress-free", "1000 over the mean static permittivity": {"r²SCAN+rVV10": 0.0, "PBEsol": -0.2, "LDA": -0.2, "methods_agree_on_the_sign": "too close to tell"}, "the gap, in eV": {"r²SCAN+rVV10": 0.0, "PBEsol": 0.0, "LDA": 0.0, "HSE06": 0.0, "dielectric-dependent hybrid": 0.01, "methods_agree_on_the_sign": "too close to tell"}}, "r²SCAN+rVV10_structure": {"cell_A": [[4.118, 0.0, 4.043], [-3.964, 0.0, 4.043], [0.0, -8.083, 0.0]], "fractional_positions": {"La": "0.9569 0.0107 0.5000; 0.0431 0.9893 0.0000; 0.4568 0.4894 0.5000; 0.5432 0.5106 0.0000", "Sc": "0.0000 0.5000 0.7500; 0.0000 0.5000 0.2500; 0.5000 0.0000 0.7500; 0.5000 0.0000 0.2500", "O": "0.0310 0.5972 0.5000; 0.9690 0.4028 0.0000; 0.2041 0.2042 0.6982; 0.5311 0.9028 0.5000; 0.2041 0.2042 0.3018; 0.4689 0.0972 0.0000; 0.2958 0.7042 0.8017; 0.2958 0.7042 0.1983; 0.7042 0.2958 0.6983; 0.7959 0.7958 0.8018; 0.7042 0.2958 0.3017; 0.7959 0.7958 0.1982"}}, "run_times": ["a search with the learned potential PET-MAD, 2 runs (20 atoms): 49 to 70 s each on 16 vCPUs (AMD EPYC).", "PBEsol relaxation in VASP, 5 runs (20 atoms): 185 to 726 s each on 16 vCPUs (AMD EPYC, Intel Xeon).", "PBEsol forces on displaced atoms in VASP, 5 runs (20 atoms): 629 to 1,097 s each on 16 vCPUs (AMD EPYC, Intel Xeon).", "r²SCAN+rVV10 relaxation in VASP, 2 runs (20 atoms): 643 to 662 s each on 16 vCPUs (AMD EPYC, Intel Xeon).", "PBEsol permittivity and Born charges by perturbation theory in VASP, 3 runs (20 atoms): 928 to 2,696 s each on 16 vCPUs (AMD EPYC).", "r²SCAN+rVV10 forces on displaced atoms in VASP, 5 runs (20 atoms): 748 to 1,292 s each on 16 vCPUs (AMD EPYC, Intel Xeon).", "r²SCAN+rVV10 relaxation under constant forces in VASP (20 atoms): 815 s on 16 vCPUs (Intel Xeon).", "r²SCAN+rVV10 levels on a fine mesh in VASP (20 atoms): 532 s on 16 vCPUs (AMD EPYC).", "PBEsol relaxation under constant forces in VASP (20 atoms): 188 s on 16 vCPUs (Intel Xeon).", "PBEsol levels on a fine mesh in VASP, 3 runs (20 atoms): 169 to 365 s each on 16 vCPUs (AMD EPYC, Intel Xeon).", "LDA relaxation in VASP, 2 runs (20 atoms): 294 to 311 s each on 16 vCPUs (AMD EPYC).", "LDA forces on displaced atoms in VASP, 2 runs (20 atoms): 513 to 1,050 s each on 16 vCPUs (AMD EPYC).", "LDA permittivity and Born charges by perturbation theory in VASP (20 atoms): 2,204 s on 16 vCPUs (AMD EPYC).", "LDA relaxation under constant forces in VASP (20 atoms): 204 s on 16 vCPUs (Intel Xeon).", "LDA levels on a fine mesh in VASP (20 atoms): 176 s on 16 vCPUs (Intel Xeon).", "HSE06 single point in VASP, 2 runs (20 atoms): 379 to 525 s each on 32 vCPUs (AMD EPYC).", "dielectric-dependent hybrid single point in VASP (20 atoms): 684 s on 32 vCPUs (Intel Xeon)."]}